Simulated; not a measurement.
{"formula": "NiMn2I6", "space_group": "C2/m", "property": "electric field gradients and quadrupole couplings", "method": {"name": "r²SCAN+U+rVV10 (U = 2.4 eV on Ni and 1.7 eV on Mn)", "program": "our DFT code", "known_error": "In our tests on 74 crystals, none a known magnet or with a U, 83 quadrupole couplings lay typically 10% from the measured ones, but small ones can be far off, and in four salts with nearly degenerate d orbitals Fe's Mössbauer splittings were mostly 1.6 to 3 times too large."}, "notes": ["The gradients are for atoms at rest. Vzz is the tensor's principal value of largest size. A coupling is the size of eQVzz/h, for the isotope's tabulated quadrupole moment Q (Stone, IAEA, INDC(NDS)-0833, 2021). A site's number counts its element's sites in the structure's order.", "Spin–orbit coupling is left out, which can move the gradients at and beside I. In our tests it moved some heavy elements' by next to nothing, and Bi's in Bi₂Se₃ by over half.", "The gradient at Ni is less sure than the known error says. In our repeats of gradients over 0.3 × 10²¹ V/m² that passed our other checks, our DFT code's and VASP's sizes differed by over a quarter at 17 of 48 sites of Ni and 12 of 44 of Ir, against 4% of all others.", "The gradients are those of the magnetic state, whose order, uneven filling of the orbitals or slight distortion can give a site a gradient or an asymmetry that the structure's symmetry forbids. Where it makes a site's atoms differ, the largest is given. An NQR line leaves out the hyperfine field of that order, which would split it.", "The remaining notes are on the crystal's structure and ground state.", "In our tests on five chlorides and bromides, the gap in r²SCAN with a U was up to 1.5 eV too narrow.", "r²SCAN+U+rVV10 can choose the wrong magnetic order, or give one to a crystal that really has none."], "caution": "Some of these results are doubtful; see the notes after them.", "values": {"sites": {"Ni": {"Vzz_1e21_V_per_m2": 0.23, "asymmetry": 0.69, "isotope": "61Ni", "quadrupole_coupling_size_MHz": 0.911, "highest_NQR_line_MHz": 0.49}, "Mn": {"Vzz_1e21_V_per_m2": -0.25, "asymmetry": 0.15, "isotope": "55Mn", "quadrupole_coupling_size_MHz": 2.02, "highest_NQR_line_MHz": 0.604}, "I1": {"Vzz_1e21_V_per_m2": 9.99, "asymmetry": 0.27, "Vzz_axis": "at 17° to its shortest bond (to Ni)", "isotope": "127I", "quadrupole_coupling_size_MHz": 166, "highest_NQR_line_MHz": 49.1}, "I2": {"Vzz_1e21_V_per_m2": -3.05, "asymmetry": 0.84, "Vzz_axis": "at 55° to its shortest bond (to Mn)", "isotope": "127I", "quadrupole_coupling_size_MHz": 50.8, "highest_NQR_line_MHz": 13.8}, "I3": {"Vzz_1e21_V_per_m2": -11.8, "asymmetry": 0.86, "Vzz_axis": "at 73° to its shortest bond (to Ni)", "isotope": "127I", "quadrupole_coupling_size_MHz": 196, "highest_NQR_line_MHz": 53.1}}}, "structure": {"cell": {"a": 17.928, "b": 4.071, "c": 8.326, "beta": 104.32}, "sites": [["Ni", "2a", 0, 0, 0], ["Mn", "4i", 0.3338, 0, 0.6685], ["I", "4i", 0.1609, 0, 0.0821], ["I", "4i", 0.1663, 0, 0.5804], ["I", "4i", 0.5001, 0, 0.77]], "relaxed_in": "r²SCAN+U+rVV10 (U = 2.4 eV on Ni and 1.7 eV on Mn)", "starting_structure": "a calculated one from the Alexandria database"}, "ground_state": {"method": "r²SCAN+U+rVV10", "program": "our DFT code", "energy_above_hull_meV_per_atom": 10, "magnetic_order": "ferrimagnetic", "kind_of_order_is_decided_in_this_method": false}, "notes_on_the_results": {"notes": ["By Löwdin's projections, I1's p orbital along the axis of Vzz holds 1.78 electrons, and the two across it 1.85 each on average; I2's p orbital along the axis of Vzz holds 1.86 electrons, and the two across it 1.83 each on average; I3's p orbital along the axis of Vzz holds 1.86 electrons, and the two across it 1.79 each on average. These counts move charge from anions to cations, so they compare only between sites with like neighbours, and to about 0.03 electron. In our tests an imbalance of under 0.2 electron followed the gradient poorly.", "Where the asymmetry is near 1, Vzz's sign and axis say little.", "The remaining notes are on the crystal's structure and ground state.", "The magnetic order is undecided, since the lowest states are too close to rank with confidence.", "The gap depends on the order: in r²SCAN+U+rVV10 and on the same k-points, another state, with opposed spins and no net moment, has a gap that is 0.10 eV wider."]}, "run_times": {"this_property": ["Our DFT code, r²SCAN+U+rVV10 single point with electric field gradients (9 atoms, 160 k-points, spin-polarised): 60 s on 16 vCPUs (Intel Xeon).", "Our DFT code, r²SCAN+U+rVV10 single point (9 atoms, 160 k-points, spin-polarised): 27 s on 16 vCPUs (AMD EPYC).", "Together these used 23 vCPU-minutes."]}}